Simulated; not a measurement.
{"formula": "Fe2Si", "space_group": "P-62m", "property": "optical response and colour of a metal", "method": {"name": "r²SCAN", "program": "dft", "known_error": "In our tests on 21 metals, its reflectance near 633 nm missed the measured one by 4 percentage points in the median, but by 19 to 28 in copper, TiN and AuAl₂, and in an earlier test by 38 in VN."}, "notes": ["The spectrum is that of independent particles, without local fields or spin–orbit coupling. The free electrons' damping isn't calculated, but taken as 0.1 eV. The transitions between bands are smeared by 0.1 eV, and their lifetimes, which would smooth peaks and dips, are left out.", "A reflectance is a flat surface's at normal incidence, and the colour is that of its mirror reflection in daylight. They and ε are means over polarisations. The film is free-standing and has that mean ε, and the sunlight is AM1.5G. The sphere is far smaller than the wavelength, and a value for a range is a mean over photon energy.", "These are the figures of the magnetic order that is given, and can change much with that order. The plasma energy and colour can be far off if the moments are false.", "The lowest plasmon is taken as the first energy at which ε₁ rises through zero with an ε₂ under 2, or under 5 if that zero is sharp. The strongest peak of energy loss can lie far higher. Over 8 eV ε₁ often grazes zero, so the plasmon can be many eV wide, and another zero could have counted. Its energy hasn't been tested against measurement.", "The remaining notes are on the crystal's structure and ground state.", "r²SCAN puts the magnetic metals Cr, Fe and Co too low in energy beside many of their compounds, so one that has been made can seem unstable, most of all where that element is among its competing phases.", "r²SCAN can give a metal moments that are too large, or that the real one lacks, and can choose the wrong order."], "values": {"unscreened_plasma_energy_of_free_electrons_eV": 3.07, "least_unscreened_plasma_energy_over_polarisations_eV": 2.91, "polarisation_of_plasmon_and_onset": "along c", "lowest_plasmon_eV": 21.43, "interband_onset_eV": null, "reflectance_percent": {"450 nm": 53, "550 nm": 58, "633 nm": 62, "650 nm": 62}, "permittivity_at_633_nm": {"ε1": -4.8, "ε2": 27}, "interband_ε2": {"0.5 eV": 40, "0.75 eV": 36, "1 eV": 43, "1.25 eV": 43, "1.5 eV": 32, "2 eV": 25, "3 eV": 12, "5 eV": 7.6}, "plasmonic_quality_−ε1/ε2_at_633_nm": 0.18, "colour_CIELAB": {"L*": 81, "a*": 0, "b*": 4, "C*": 4}, "sunlight_absorbed_by_an_opaque_piece_percent": 41, "daylight_through_a_10_nm_film_percent": 20, "width_of_hyperbolic_range_eV": 0.0, "absorption_of_a_small_sphere_in_water_um2_per_um3": {"400 to 700 nm": 15, "700 to 1350 nm": 3.6}, "mean_interband_ε2_from_800_to_2500_nm": 39}, "structure": {"cell": {"a": 6.334, "c": 2.987}, "sites": [["Fe", "3f", 0.3918, 0, 0], ["Fe", "3g", 0.732, 0, 0.5], ["Si", "1a", 0, 0, 0], ["Si", "2d", "1/3", "2/3", 0.5]], "relaxed_in": "r²SCAN", "starting_structure": "a calculated one from the Open Quantum Materials Database"}, "ground_state": {"method": "r²SCAN", "program": "dft", "energy_above_hull_meV_per_atom": 14, "magnetic_order": "ferromagnetic"}, "notes_on_the_results": {"notes": ["The free electrons' plasma energy is 3.07 eV (2.9 across c and 3.3 along c). The plasmon is given for light polarised along c, where the crystal conducts best. That polarisation's ε₁ first rises through zero at 0.63 eV, but with an ε₂ of 47 that is too damped to count as a plasmon. The lowest zero that is sharp, or has little loss, is the plasmon at 21.43 eV.", "Up to 8 eV, the mean ε₂ of the transitions between bands has a local peak of 46 at 1.1 eV. For light polarised along c, the ε₂ of the transitions between bands is already over 1 at 0.3 eV, the lowest energy that is looked at, so no onset is given. A clear window, in which it stays under 1 just above the plasmon, is looked for only where the plasmon lies under 5 eV.", "The absorption of a small sphere of it in water has no strong, clear peak between 0.5 and 5 eV, but rises to 47 μm² per μm³ by 5 eV. The sphere's plasmon needs ε₁ near −3.5 and a small ε₂.", "From 6.10 eV to 6.79 eV, ε₁ is negative for one polarisation and positive for another, and that is the widest of several such stretches. But to count as hyperbolic it has to be larger in size than ε₂ in both, and no such range is 0.05 eV wide. Within that stretch it comes nearest at 6.59 eV, where ε is −0.87 + 8.0i across c and 1.0 + 9.6i along c."]}, "run_times": {"this_property": ["r²SCAN single point with independent-particle optics (9 atoms, 1,088 k-points, 65 empty bands, spin-polarised): 26 min on 4 vCPUs (AMD EPYC)."]}}